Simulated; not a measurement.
{"property": "binding of a point defect to a dislocation", "host": "InP", "host_structure": "zinc-blende", "dislocation": "Lomer edge dislocation", "burgers_vector": "1/2⟨110⟩, 4.18 Å long", "line": "⟨110⟩", "glide_plane": "{001}", "core": "P core", "form": "5/7 ring (rings as seen along the line)", "defect": "As in place of P", "series": ["Substitutes for P, and its vacancy, at the Lomer edge dislocation (P core) in InP, by defect", "As in place of P at the dislocations of InP, by dislocation"], "definition": "The defect's energy in the perfect crystal less that at its best place found at the core, each over the same cell without it, so that a positive value means attraction. The defect is defined by the atoms added and removed, and may take any shape. The main value has the Fermi level at the middle of each method's own gap, and on each side the charge that HSE06 makes stable there, among those found. The cores' own bands keep their filling.", "cell": "A periodic cell of 560 atoms, 16.7 Å long along the line, has two straight dislocations of opposite sign. Each lies 21 Å from the nearest other, and the cell was strained to cancel its mean stress, except along the line. The two cores are chemically unlike, and can carry opposite charges, which shifts each one's electrostatic potential. One dislocation takes the defect.", "method": "Plane-wave PAW DFT in our DFT code, at 0 K, with no vibrations or spin–orbit coupling. Every run has a cutoff of 330 eV (the middle of its fade, and below the program's default for many elements) and Gaussian smearing of 0.01 eV. r²SCAN relaxed the structures, at its own lattice. The values in HSE06 and a dielectric-dependent r²SCAN hybrid (10.3% exact exchange, which is 1/ε∞ in r²SCAN) are single points on those. Each supercell's energy follows our DFT code's search for lower electronic states, magnetic ones included. The reference is a perfect supercell of 576 atoms with the same length along the line. Forces are under 0.02 eV/Å, at the k-point (¼, ¼, ¼). Charged cells have Kumagai and Oba's correction, with r²SCAN's static permittivity (a mean of 12.7), and the two cells are aligned by the potential at the atoms farthest from the cores. A charge counts only where our own test finds its carriers bound to the defect, and not spread through the cell or along a core. A carrier that only a hybrid's own relaxation would trap is missed.", "search": "At the core the learned potential PET-MAD made 55 relaxations, from unlike sites and from random leaps. At each charge of the main search another learned potential relaxed 35 starts. DFT relaxed 16 structures: the lowest of those and some sites picked for their strain or bonding, and at other charges its own lowest and some with a bond opened. The perfect crystal was searched likewise, with 3 in DFT.", "known_errors": "This kind of calculation missed its small check against measurements. In Si, r²SCAN binds neutral O 44% and neutral B 90% more strongly than measured, and neutral Au 53% more weakly, though measurements average over sites. A weaker check of sites, mostly against images of nitride alloys, passed with 9 of 10: in eight cases in GaN, AlN and diamond (four from one experiment) r²SCAN puts the solute on the observed side of the core, as its size alone would, and in GaN it picks the dislocation that gathers more Al, but not the one that gathers more Mg. Binding energies in other hosts, and the charge levels, are unchecked. In 15 repeats, a cell with 1.8 times the atoms changed r²SCAN's binding by 0.025 eV (3%) on average, and by up to 0.08 eV (20%) for a charged dopant in GaAs. In 5, a longer line changed it by 0.016 eV (1%) on average. In 29 random cases, two searches from different seeds, one twice as wide and neither with exchanges of atoms, gave main values within 0.05 eV in 25. For a vacancy and an interstitial in SiC they differed by 0.6 and 0.7 eV (19 and 66%). In 6 cases the energy at some charge differed by over 0.1 eV, so the other charges and the levels are less sure. On 67 bindings in 14 semiconductors, r²SCAN in VASP differed by 0.024 eV (2%) on average, and at most by 0.18 eV (43%), for Cu in InP. That leaves out five in which VASP ended in another spin state, and those in which it gave no value. In 58 tests of r²SCAN, PBEsol and RPBE on small cells, these settings gave forces within 0.5% of those at 600 eV with the default cores.", "doubts": ["Some of these results are doubtful; see the notes after them."], "charge": {"at_the_core": 0, "in_the_perfect_crystal": 0}, "binding_energy_eV": {"r²SCAN": 0.15, "HSE06": 0.16, "dielectric-dependent r²SCAN hybrid": 0.15}, "agreement": "All find attraction. They span 0.01 eV, or 7% of their mean size.", "by_charge": {"+2": {"r²SCAN at the core": "leaves holes in a band", "r²SCAN in the perfect crystal": "leaves holes in a band"}, "0": {"r²SCAN at the core": "4 In at 2.65–2.77 Å, 0.0 μB", "r²SCAN in the perfect crystal": "4 In at 2.62 Å, 0.0 μB", "binding_eV": {"r²SCAN": 0.15, "HSE06": 0.16}}, "−2": {"r²SCAN at the core": "leaves electrons in a band", "r²SCAN in the perfect crystal": "leaves electrons in a band"}}, "charge_levels": {"about": "Transitions between the charges that count, in eV above the perfect crystal's valence edge, so with no shallow, hydrogen-like ones. HSE06 has only the charges that r²SCAN makes stable, or nearly so, in or near its gap, at the core or in the crystal. The core's are given only within the window in which the clean core stays neutral, as judged by the clean array's bands and by opening a bond to trap two carriers.", "r²SCAN": {"crystal's_gap": 1.03, "in_the_perfect_crystal": "none found", "window": [0.37, 0.61], "at_the_core": "none found", "binding_eV_with_the_Fermi_level_at_the_window's_ends": [0.15, 0.15]}, "HSE06": {"crystal's_gap": 1.36, "in_the_perfect_crystal": "none found", "window": [0.44, 0.91], "at_the_core": "none found", "binding_eV_with_the_Fermi_level_at_the_window's_ends": [0.16, 0.16]}}, "by_place": {"about": "r²SCAN's binding at each unlike place that it relaxed, with the charge 0 there and in the perfect crystal. ", "columns": ["x from the core's middle (Å)", "y", "the clean site's volume (% over the crystal's)", "nearest atoms", "binding (eV)"], "rows": [[2.3, -3.2, 9.9, "4 In at 2.65–2.77 Å", 0.15], [5.0, -0.2, 3.1, "4 In at 2.62–2.77 Å", 0.11], [-9.2, -0.3, 1.4, "4 In at 2.59–2.73 Å", 0.06], [10.4, -9.3, -0.3, "4 In at 2.60–2.63 Å", -0.01, "between the dislocations"], [1.2, 0.3, -3.0, "1 P + 3 In at 2.35–2.66 Å", -0.03], [0.0, 3.4, -10.0, "4 In at 2.53–2.55 Å", -0.25]]}, "structures_in_r²SCAN": {"about": "Of the main states. Atoms are given in Å from the guest, with z along the line, and at the core y normal to {001}. The crystal's nearest neighbours are 2.56 Å apart. A Löwdin charge depends on its basis, and suits only a comparison of the two places.", "clean_core": {"period_ang": 4.18, "in_8.35_ang_of_line": {"rings_of_3_4_5_or_7_atoms": {"5": 4, "7": 4}, "atoms_without_their_four_usual_neighbours": {"P bonded to 3 In and 1 P": 4}}, "shortest_and_longest_bonds_ang": {"In–P": [2.47, 2.72], "P–P": [2.23, 2.23]}, "least_and_greatest_bond_angle_deg": [92, 129]}, "at_the_core": {"ang_from_the_core's_middle": 3.9, "side": "away from the extra half-plane (stretched)", "clean_site's_Voronoi_volume_percent_over_the_crystal's": 9.9, "clean_site's_neighbours": {"In": 4}, "electron's_potential_energy_at_the_clean_site_over_the_far_atoms'_eV": -0.5, "nearest_atoms": "4 In at 2.65–2.77 Å", "ang_off_its_site": 0.02, "host_atoms_that_moved_over_0.3_bonds": 0, "Lowdin_charge_e": -0.26, "moment_added_to_the_cell_muB": 0.0, "atoms": ["As 0.00 0.00 0.00", "In 0.43 1.51 2.13", "In 0.43 1.51 -2.13", "In 2.16 -1.57 0.00", "In -2.38 -1.42 0.00", "P 0.02 0.01 -4.19", "P 0.02 0.01 4.19", "P 1.97 -3.07 2.10", "P 1.97 -3.07 -2.10", "P -1.20 3.52 -2.10", "P -1.20 3.52 2.10", "P -2.32 -2.95 -2.10", "P -2.32 -2.95 2.10", "P 4.35 -0.08 0.00", "P 2.70 2.96 2.10", "P 2.70 2.96 -2.10"]}, "in_the_perfect_crystal": {"nearest_atoms": "4 In at 2.62 Å", "ang_off_its_site": 0.0, "host_atoms_that_moved_over_0.3_bonds": 0, "Lowdin_charge_e": -0.26, "moment_added_to_the_cell_muB": 0.0, "relaxation_volume_from_the_cell's_pressure_ang3": 5.1, "atoms": ["As 0.00 0.00 0.00", "In -1.24 0.87 -2.14", "In -1.24 0.87 2.14", "In 0.00 -2.62 0.00", "In 2.47 0.88 0.00", "P 0.00 0.00 4.19", "P 0.00 0.00 -4.19", "P 3.63 0.00 2.10", "P 1.21 -3.43 2.10", "P 3.63 0.00 -2.10", "P 1.21 -3.43 -2.10", "P 2.42 3.43 0.00", "P -1.21 3.43 2.10", "P -2.43 -3.42 0.00", "P -1.21 3.43 -2.10", "P -3.64 0.00 2.10", "P -3.64 0.00 -2.10"]}}, "notes_on_the_results": {"doubts": ["So whatever happens over about 5 Å from a core may owe more to the cell than to a lone dislocation."]}, "run_times": ["r²SCAN relaxation of the host alone in the dipole's cell, with a search for lower electronic states, in our DFT code (560 atoms): 52 s on one H200.", "a search of a defect's sites and shapes, with the learned potential PET-MAD, 2 runs (560 to 576 atoms): 172 to 310 s each on 16 vCPUs (AMD EPYC, AMD EPYC 9755).", "r²SCAN relaxation of the defect in the dipole's cell, with a search for lower electronic states, in our DFT code, 16 runs (560 atoms): 50 to 455 s each on one H100.", "relaxations with a learned potential, and not DFT, 6 runs (560 to 576 atoms): 4 to 8 s each on one shared H100.", "HSE06 single point of the defect in the dipole's cell, with a search for lower electronic states, in our DFT code (560 atoms): 129 s on one H100.", "HSE06 single point of the host alone in the dipole's cell, with a search for lower electronic states, in our DFT code (560 atoms): 99 s on one H200.", "r²SCAN relaxation of carriers that the clean core traps, in the dipole's cell, with a search for lower electronic states, in our DFT code, 2 runs (560 atoms): 76 to 107 s each on one H200.", "dielectric-dependent r²SCAN hybrid single point of the defect in the dipole's cell, with a search for lower electronic states, in our DFT code (560 atoms): 164 s on one H100.", "dielectric-dependent r²SCAN hybrid single point of the host alone in the dipole's cell, with a search for lower electronic states, in our DFT code (560 atoms): 132 s on one H200.", "r²SCAN relaxation of the host alone in the perfect supercell, with a search for lower electronic states, in our DFT code (576 atoms): 46 s on one H100.", "r²SCAN relaxation of the defect in the perfect supercell, with a search for lower electronic states, in our DFT code, 3 runs (576 atoms): 51 to 70 s each on one H200.", "HSE06 single point of the defect in the perfect supercell, with a search for lower electronic states, in our DFT code (576 atoms): 125 s on one H200.", "HSE06 single point of the host alone in the perfect supercell, with a search for lower electronic states, in our DFT code (576 atoms): 111 s on one H200.", "dielectric-dependent r²SCAN hybrid single point of the defect in the perfect supercell, with a search for lower electronic states, in our DFT code (576 atoms): 171 s on one H200.", "dielectric-dependent r²SCAN hybrid single point of the host alone in the perfect supercell, with a search for lower electronic states, in our DFT code (576 atoms): 148 s on one H200."]}